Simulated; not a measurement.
{"formula": "La2NiPdO6", "space_group": "C2/m", "property": "Bader charges", "method": {"name": "r²SCAN+U (U = 2.4 eV on Ni), with Bader's analysis of the density", "program": "our DFT code", "known_error": "In our tests on over 100 crystals, our DFT code's and VASP's mean charges of an element differed by 0.01 e in the median, and by about 0.3 e at most, in perchlorates, where our DFT code's match a calculation with all the electrons."}, "notes": ["A Bader charge is not an oxidation state: in a salt it's usually smaller, and in an alloy it also counts how the atoms share the space.", "Our own script averages the atoms' charges, and gives any maximum of the density on a bond between two like atoms of a non-metal or metalloid to those atoms.", "The remaining notes are on the crystal's structure and ground state.", "In our tests on oxides of divalent Mn or Ni, the gap in r²SCAN with a U was mostly too narrow, by up to 1.8 eV.", "r²SCAN+U can choose the wrong magnetic order, or give one to a crystal that really has none."], "structure": {"cell": {"a": 9.669, "b": 5.509, "c": 5.645, "beta": 125.57}, "sites": [["La", "4i", 0.2501, 0, 0.741], ["Ni", "2a", 0, 0, 0], ["Pd", "2d", 0, 0.5, 0.5], ["O", "4i", 0.2521, 0, 0.1645], ["O", "8j", 0.0509, 0.2505, 0.3028]], "relaxed_in": "r²SCAN+U (U = 2.4 eV on Ni)", "starting_structure": "a calculated one from the Alexandria database"}, "values": {"mean_charges_e": {"La": 2.16, "Ni": 1.36, "Pd": 1.43, "O": -1.19}, "mean_basin_volumes_Å3": {"La": 17.6, "Ni": 8.1, "Pd": 10.5, "O": 11.4}}, "ground_state": {"method": "r²SCAN+U", "program": "our DFT code", "energy_above_hull_meV_per_atom": 9, "magnetic_order": "antiferromagnetic"}, "notes_on_the_results": {"notes": ["The remaining notes are on the crystal's structure and ground state.", "The crystal lies 9 meV per atom above another structure of this formula, one from Alexandria in space group P2_1/c."]}, "run_times": {"this_property": ["Our DFT code, r²SCAN+U single point with Bader charges (20 atoms, 192 k-points, spin-polarised): 56 s on 16 vCPUs (AMD EPYC)."]}}